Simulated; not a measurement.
{"formula": "KCN4HO5", "space_group": "Cc", "property": "electric field gradients and quadrupole couplings", "method": {"name": "r²SCAN", "program": "dft", "known_error": "In our tests on 74 crystals, 83 quadrupole couplings of various elements lay typically 10% from the measured ones, and within 25% four times in five, though small ones can be far off."}, "notes": ["The gradients are for atoms at rest. Vzz is the tensor's principal value of largest size. A coupling is the size of eQVzz/h, for the isotope's tabulated quadrupole moment Q (Stone, IAEA, INDC(NDS)-0833, 2021). A site's number counts its element's sites in the structure's order.", "Our tests had no ²H, and no ¹⁴N in a molecule. Where water or a CH₃, NH₃ or NH₄ group turns, a measured coupling is an average, and can be far smaller.", "The remaining notes are on the crystal's structure and ground state.", "The gap in r²SCAN is typically 20 to 30% too narrow, by our tests."], "caution": "Some of these results are doubtful; see the notes after them.", "structure": {"cell": {"a": 13.705, "b": 6.079, "c": 9.64, "beta": 133.41}, "sites": [["K", "4a", 0, 0.0496, 0], ["C", "4a", 0.2174, 0.2149, 0.9325], ["N", "4a", 0.1828, 0.4701, 0.2699], ["N", "4a", 0.2685, 0.3968, 0.919], ["N", "4a", 0.3263, 0.1106, 0.6434], ["N", "4a", 0.3312, 0.0913, 0.0862], ["H", "4a", 0.4238, 0.124, 0.136], ["O", "4a", 0.0635, 0.4861, 0.6292], ["O", "4a", 0.1021, 0.1576, 0.843], ["O", "4a", 0.2231, 0.1712, 0.599], ["O", "4a", 0.2334, 0.2933, 0.278], ["O", "4a", 0.4315, 0.2152, 0.7423]], "relaxed_in": "r²SCAN", "starting_structure": "a calculated one from the Materials Cloud three-dimensional crystals database, as copied in the data set Massive Atomic Diversity"}, "values": {"sites": {"K": {"Vzz_1e21_V_per_m2": -1.89, "asymmetry": 0.74, "isotope": "39K", "quadrupole_coupling_size_MHz": 2.76, "highest_NQR_line_MHz": 1.5}, "C": {"Vzz_1e21_V_per_m2": 2.41, "asymmetry": 0.97}, "N1": {"Vzz_1e21_V_per_m2": 0.85, "asymmetry": 0.62, "Vzz_axis": "towards a neighbouring O", "isotope": "14N", "quadrupole_coupling_size_MHz": 0.422, "highest_NQR_line_MHz": 0.382}, "N2": {"Vzz_1e21_V_per_m2": 9.96, "asymmetry": 0.35, "Vzz_axis": "at 18° to its shortest bond (to N)", "isotope": "14N", "quadrupole_coupling_size_MHz": 4.92, "highest_NQR_line_MHz": 4.12}, "N3": {"Vzz_1e21_V_per_m2": 1.21, "asymmetry": 0.57, "Vzz_axis": "at 61° to its shortest bond (to O)", "isotope": "14N", "quadrupole_coupling_size_MHz": 0.597, "highest_NQR_line_MHz": 0.532}, "N4": {"Vzz_1e21_V_per_m2": -10.1, "asymmetry": 0.85, "Vzz_axis": "at 81° to the line to its nearest atom, an H", "isotope": "14N", "quadrupole_coupling_size_MHz": 4.97, "highest_NQR_line_MHz": 4.78}, "H": {"Vzz_1e21_V_per_m2": 3.03, "asymmetry": 0.23, "isotope": "2H", "quadrupole_coupling_size_MHz": 0.209, "highest_NQR_line_MHz": 0.169}, "O1": {"Vzz_1e21_V_per_m2": 20.8, "asymmetry": 0.99, "isotope": "17O", "quadrupole_coupling_size_MHz": 12.9, "highest_NQR_line_MHz": 3.41}, "O2": {"Vzz_1e21_V_per_m2": -14.9, "asymmetry": 0.33, "isotope": "17O", "quadrupole_coupling_size_MHz": 9.2, "highest_NQR_line_MHz": 2.7}, "O3": {"Vzz_1e21_V_per_m2": -21.7, "asymmetry": 0.87, "isotope": "17O", "quadrupole_coupling_size_MHz": 13.4, "highest_NQR_line_MHz": 3.62}, "O4": {"Vzz_1e21_V_per_m2": 21.4, "asymmetry": 0.92, "isotope": "17O", "quadrupole_coupling_size_MHz": 13.3, "highest_NQR_line_MHz": 3.55}, "O5": {"Vzz_1e21_V_per_m2": -20.9, "asymmetry": 0.95, "isotope": "17O", "quadrupole_coupling_size_MHz": 12.9, "highest_NQR_line_MHz": 3.45}}}, "ground_state": {"method": "r²SCAN", "program": "dft", "energy_above_hull_meV_per_atom": 408, "magnetic_order": "none"}, "notes_on_the_results": {"notes": ["By Löwdin's projections, N2's p orbital along the axis of Vzz holds 0.98 electrons, and the two across it 1.47 each on average; N3's p orbital along the axis of Vzz holds 1.04 electrons, and the two across it 1.07 each on average; N4's p orbital along the axis of Vzz holds 1.61 electrons, and the two across it 1.17 each on average. These counts move charge from anions to cations, so they compare only between sites with like neighbours, and to about 0.03 electron. In our tests such counts followed large changes of a gradient, but not always those of about 10%.", "Where the asymmetry is near 1, Vzz's sign and axis say little."]}, "run_times": {"this_property": ["r²SCAN single point with electric field gradients (24 atoms, 144 k-points): 13 s on 16 vCPUs (AMD EPYC).", "r²SCAN single point (24 atoms, 144 k-points): 20 s on 16 vCPUs (AMD EPYC).", "Together these used 8.8 vCPU-minutes."]}}